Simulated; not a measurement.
{"formula": "CuPS3", "space_group": "R-3", "property": "one free layer's structure and bands, and the energy to peel it off the crystal", "method": {"name": "r²SCAN+rVV10", "program": "dft", "known_error": "Layers with moments or a Hubbard U are all but untested against measurement, and in our tests of r²SCAN+rVV10 on others its exfoliation energies lay within the wide scatter of measurements for three crystals and 35% under the one measurement for a fourth, and of gapless layers only graphene has been compared, whose work function it put 0.3 eV too low."}, "notes": ["The layer's values leave out spin–orbit coupling.", "The free layer keeps the order of spins that it has within the crystal, and no other was tried.", "r²SCAN can give a metal moments that the real one lacks, so the layer's may be false, and so may the bands that it has with them.", "The shortest contact between the crystal's layers is S–S.", "The layer was relaxed with about 14 Å of vacuum between its images, keeping its symmetry, and wasn't tested for distortions or unstable vibrations. Its cell is converged to about 0.3% by its stress, with any steps made between relaxations in fixed cells.", "The space group and the ground state are the bulk crystal's, as are the sizes of the errors in the later notes, though their warnings about the method hold for the layer too.", "The remaining notes are on the crystal's structure and ground state.", "r²SCAN+rVV10 can give a metal moments that are too large, or that the real one lacks, and can choose the wrong order."], "caution": "Some of these results are doubtful; see the notes after them.", "structure": {"free_layer": {"layer_group_in_its_standard_setting": "p-31m", "cell": {"a": 5.851, "b": 5.851, "gamma": 120.0}, "columns": ["element", "x", "y", "height_Å", "moment_within_its_sphere_μB"], "atoms": [["Cu", 0.3333, 0.6667, 0.0, 0.38], ["Cu", 0.6667, 0.3333, 0.0, 0.38], ["P", 0.0, 0.0, -1.092, -0.01], ["P", 0.0, 0.0, 1.092, -0.01], ["S", 0.0, 0.3366, -1.56, 0.1], ["S", 0.3366, 0.0, -1.56, 0.1], ["S", 0.6634, 0.6634, -1.56, 0.1], ["S", 0.0, 0.6634, 1.56, 0.1], ["S", 0.3366, 0.3366, 1.56, 0.1], ["S", 0.6634, 0.0, 1.56, 0.1]], "relaxed_in": "r²SCAN+rVV10"}, "bulk_crystal": {"cell": {"a": 5.851, "c": 19.111}, "sites": [["Cu", "6c", 0, 0, 0.1668], ["P", "6c", 0, 0, 0.4427], ["S", "18f", -0.0003, 0.337, 0.4186]], "relaxed_in": "r²SCAN+rVV10", "starting_structure": "a calculated one from the Open Quantum Materials Database"}}, "values": {"exfoliation_energy_meV_per_Å2": 17.8, "exfoliation_energy_meV_per_atom": 53, "exfoliation_energy_from_a_better_stacking_meV_per_Å2": 18.3, "layer_band_gap_eV": 0.0, "layer_states_at_fermi_level_per_eV_per_atom": 0.33, "layer_work_function_eV": 5.93, "layer_magnetic_order": "ferromagnetic", "layer_net_moment_μB_per_formula_unit": 0.92, "layer_thickness_between_outermost_nuclei_Å": 3.12, "layer_strain_when_freed_percent": 0.0, "layer_spacing_in_the_crystal_Å": 6.37, "shortest_contact_between_layers_Å": 3.79}, "ground_state": {"method": "r²SCAN+rVV10", "program": "dft", "energy_above_hull_meV_per_atom": 59, "magnetic_order": "ferromagnetic", "kind_of_order_is_decided_in_this_method": false}, "notes_on_the_results": {"notes": ["By an estimate from runs of rigid layers, the crystal would gain 0.5 meV/Å² by sliding its layers to another stacking.", "The remaining notes are on the crystal's structure and ground state.", "The crystal lies 59 meV per atom above another structure of this formula, one from the Materials Project in space group P4_2/mnm.", "The magnetic order is undecided, since the lowest states are too close to rank with confidence."]}, "run_times": {"this_property": ["r²SCAN+rVV10 single point, 7 runs (10 atoms, spin-polarised): from 11 s (100 k-points, cell with vacuum) to 1.7 min (1,100 k-points) on 16 vCPUs, summing to 5.9 min.", "r²SCAN+rVV10 relaxation in a fixed cell, 2 runs (10 atoms, 100 k-points, spin-polarised, cell with vacuum): 13 s (5 steps) and 16 s (4 steps) on 16 vCPUs (AMD EPYC).", "r²SCAN+rVV10 single point with band energies, 3 runs (10 atoms, 100 k-points, spin-polarised, cell with vacuum): from 21 s (bands at 54 k-points) to 24 s (bands at 68 k-points) on 16 vCPUs (AMD EPYC), summing to 68 s.", "Together these used 2.0 vCPU-hours."]}}